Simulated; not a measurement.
{"series": "Guests in place of Ru at 0.0 and 4.2 Å in Ru(0001)", "what_changes": "the guest", "about": "These values are gathered from the members' own records, and the series may have further members that aren't given here. A pair of members is compared in the methods that have both. The methods disagree on it if two put it in opposite orders, each by more than any stated margin, and it's otherwise too close to tell if one is within that margin. Signs are counted likewise. A percentage is null where the mean size is within the margin. Agreement between methods doesn't show that they're right.", "quantities": [{"quantity": "the formation energy at the inner site, in eV", "methods_and_checks": ["Plane-wave PAW DFT in VASP 6.6.1, with its usual datasets at 450 eV. rev-vdW-DF2 made the structures, from the proposals of the learned potential PET-MAD. RPBE, BEEF-vdW and r²SCAN+rVV10 are single points on those, with all lengths scaled to each one's own lattice. The face is an ideal one, in a small cell with no other defect, and energies are electronic unless they say otherwise. The outer site is that element's outermost, and the inner one the deepest that was calculated on the same sublattice, each with its depth under the face's outermost atoms. B, C, N, O, P, S, the halogens, Ga, As, In and Sb are counted from their hydrides less H2, H from H2, Mn from its free atom, and the rest from their solids. Our check against measurements, mostly quoted ones, had only lone atoms in pure metals, with no halogen and only two on a lattice site. It added the interstitials' zero-point energies. For the deepest H's energy against the enthalpy of solution in the bulk, in 14 cases (H), rev-vdW-DF2 was off by a mean 0.11 eV (24% of their mean size), and by 21% in the changes between them, which met our mark. The first figure is 42% in RPBE, 52% in BEEF-vdW and 23% in r²SCAN+rVV10. For the face's state against the deepest, beside the enthalpy of segregation, in 15 cases (C, S, Si and H), rev-vdW-DF2 was off by a mean 0.29 eV (23% of their mean size), and by 56% in the changes between them, which missed our mark. The first figure is 25% in RPBE, 25% in BEEF-vdW and 30% in r²SCAN+rVV10. Those on a lattice site were off by 0.70 eV (50%) and 0.75 eV (79%), against measurements that we had marked beforehand as weak."], "members": [{"member": "H", "note": "At 0.0 Å the guest lies 2.0 Å off the site, at the side of the vacancy, whose own cost these energies include. At 4.2 Å the guest lies 1.4 Å off the site, at the side of the vacancy, whose own cost these energies include.", "rev-vdW-DF2": 2.61, "RPBE": 2.49, "BEEF-vdW": 2.67, "r²SCAN+rVV10": 2.59}, {"member": "B"}, {"member": "C", "note": "At 0.0 Å the guest lies 1.3 Å off the site, beside or over the vacancy, rather than in it. At 4.2 Å the guest lies 1.6 Å off the site, beside or over the vacancy, rather than in it. The state at 0.0 Å isn't the lowest that was found. A structure with the guest over 2.4 Å from the site lies 0.30 eV lower, in rev-vdW-DF2 on the structures' mesh, and such structures weren't sought for themselves.", "rev-vdW-DF2": 4.52, "RPBE": 4.64, "BEEF-vdW": 4.52, "r²SCAN+rVV10": 4.77}, {"member": "N", "note": "At 0.0 Å the guest lies 2.3 Å off the site, beside or over the vacancy, rather than in it. At 4.2 Å the guest lies 1.7 Å off the site, beside or over the vacancy, rather than in it. The state at 0.0 Å isn't the lowest that was found. A structure with the guest over 2.4 Å from the site lies 0.57 eV lower, in rev-vdW-DF2 on the structures' mesh, and such structures weren't sought for themselves.", "rev-vdW-DF2": 4.09, "RPBE": 4.33, "BEEF-vdW": 4.2, "r²SCAN+rVV10": 4.31}, {"member": "O", "note": "At 0.0 Å the guest lies 2.1 Å off the site, beside or over the vacancy, rather than in it. At 4.2 Å the guest lies 1.0 Å off the site, beside or over the vacancy, rather than in it.", "rev-vdW-DF2": 3.78, "RPBE": 4.06, "BEEF-vdW": 3.85, "r²SCAN+rVV10": 3.85}, {"member": "F", "note": "At 0.0 Å the guest lies 2.2 Å off the site, beside or over the vacancy, rather than in it.", "rev-vdW-DF2": 4.35, "RPBE": 4.59, "BEEF-vdW": 4.27, "r²SCAN+rVV10": 4.31}, {"member": "Mg"}, {"member": "Al"}, {"member": "Si"}, {"member": "P"}, {"member": "S", "rev-vdW-DF2": 1.79, "RPBE": 2.34, "BEEF-vdW": 1.97, "r²SCAN+rVV10": 2.03}, {"member": "Cl", "note": "At 0.0 Å the guest lies 2.2 Å off the site, beside or over the vacancy, rather than in it.", "rev-vdW-DF2": 4.26, "RPBE": 4.83, "BEEF-vdW": 4.45, "r²SCAN+rVV10": 4.53}, {"member": "Sc", "rev-vdW-DF2": -0.2, "RPBE": -0.09}, {"member": "Ti"}, {"member": "Mn", "rev-vdW-DF2": -3.85, "RPBE": -3.19, "BEEF-vdW": -3.28, "r²SCAN+rVV10": -3.39}, {"member": "Co", "note": "The state at 2.1 Å has a moment in r²SCAN+rVV10 that differs from rev-vdW-DF2's by over 0.8 μB, so that method's structure may differ too. The state at 4.2 Å has a moment in r²SCAN+rVV10 that differs from rev-vdW-DF2's by over 0.8 μB, so that method's structure may differ too. The state at 4.2 Å has almost no net moment in rev-vdW-DF2, and a second start, from scratch, found no lower state."}, {"member": "Ni", "r²SCAN+rVV10": 0.4}, {"member": "Cu", "BEEF-vdW": 0.8}, {"member": "Zn"}, {"member": "Ga", "rev-vdW-DF2": -1.48, "RPBE": -1.18, "BEEF-vdW": -1.42, "r²SCAN+rVV10": -1.66}, {"member": "Ge"}, {"member": "As", "rev-vdW-DF2": 0.04, "BEEF-vdW": 0.06}, {"member": "Br", "note": "At 0.0 Å the guest lies 2.1 Å off the site, beside or over the vacancy, rather than in it.", "rev-vdW-DF2": 4.13, "RPBE": 4.74, "BEEF-vdW": 4.32, "r²SCAN+rVV10": 4.54}, {"member": "Zr"}, {"member": "Nb"}, {"member": "Mo", "r²SCAN+rVV10": -0.2}, {"member": "Rh", "rev-vdW-DF2": -0.05, "RPBE": -0.04, "BEEF-vdW": -0.03, "r²SCAN+rVV10": -0.05}, {"member": "Pd"}, {"member": "Ag", "rev-vdW-DF2": 1.68, "RPBE": 1.74, "BEEF-vdW": 1.77, "r²SCAN+rVV10": 1.75}, {"member": "In", "rev-vdW-DF2": -1.02, "RPBE": -0.6, "r²SCAN+rVV10": -1.11}, {"member": "Sn"}, {"member": "Sb", "RPBE": -0.04}, {"member": "I", "note": "At 0.0 Å the guest lies 1.3 Å off the site, beside or over the vacancy, rather than in it.", "rev-vdW-DF2": 3.57, "RPBE": 4.18, "BEEF-vdW": 3.65, "r²SCAN+rVV10": 3.89}, {"member": "Hf", "RPBE": -0.5}, {"member": "Ta"}, {"member": "W", "rev-vdW-DF2": -0.2, "BEEF-vdW": -0.2}, {"member": "Ir"}, {"member": "Pt", "rev-vdW-DF2": -0.07, "RPBE": -0.06, "BEEF-vdW": -0.02, "r²SCAN+rVV10": -0.08}]}, {"quantity": "the energy at the outer site over that at the inner, in eV", "methods_and_checks": ["Plane-wave PAW DFT in VASP 6.6.1, with its usual datasets at 450 eV. rev-vdW-DF2 made the structures, from the proposals of the learned potential PET-MAD. RPBE, BEEF-vdW and r²SCAN+rVV10 are single points on those, with all lengths scaled to each one's own lattice. The face is an ideal one, in a small cell with no other defect, and energies are electronic unless they say otherwise. The outer site is that element's outermost, and the inner one the deepest that was calculated on the same sublattice, each with its depth under the face's outermost atoms. B, C, N, O, P, S, the halogens, Ga, As, In and Sb are counted from their hydrides less H2, H from H2, Mn from its free atom, and the rest from their solids. Our check against measurements, mostly quoted ones, had only lone atoms in pure metals, with no halogen and only two on a lattice site. It added the interstitials' zero-point energies. For the deepest H's energy against the enthalpy of solution in the bulk, in 14 cases (H), rev-vdW-DF2 was off by a mean 0.11 eV (24% of their mean size), and by 21% in the changes between them, which met our mark. The first figure is 42% in RPBE, 52% in BEEF-vdW and 23% in r²SCAN+rVV10. For the face's state against the deepest, beside the enthalpy of segregation, in 15 cases (C, S, Si and H), rev-vdW-DF2 was off by a mean 0.29 eV (23% of their mean size), and by 56% in the changes between them, which missed our mark. The first figure is 25% in RPBE, 25% in BEEF-vdW and 30% in r²SCAN+rVV10. Those on a lattice site were off by 0.70 eV (50%) and 0.75 eV (79%), against measurements that we had marked beforehand as weak."], "members": [{"member": "H", "note": "At 0.0 Å the guest lies 2.0 Å off the site, at the side of the vacancy, whose own cost these energies include. At 4.2 Å the guest lies 1.4 Å off the site, at the side of the vacancy, whose own cost these energies include.", "rev-vdW-DF2": -1.67, "RPBE": -1.54, "BEEF-vdW": -1.7, "r²SCAN+rVV10": -1.68}, {"member": "B", "rev-vdW-DF2": -1.43, "RPBE": -1.32, "BEEF-vdW": -1.38, "r²SCAN+rVV10": -1.51}, {"member": "C", "note": "At 0.0 Å the guest lies 1.3 Å off the site, beside or over the vacancy, rather than in it. At 4.2 Å the guest lies 1.6 Å off the site, beside or over the vacancy, rather than in it. The state at 0.0 Å isn't the lowest that was found. A structure with the guest over 2.4 Å from the site lies 0.30 eV lower, in rev-vdW-DF2 on the structures' mesh, and such structures weren't sought for themselves.", "rev-vdW-DF2": -1.46, "RPBE": -1.3, "BEEF-vdW": -1.43, "r²SCAN+rVV10": -1.47}, {"member": "N", "note": "At 0.0 Å the guest lies 2.3 Å off the site, beside or over the vacancy, rather than in it. At 4.2 Å the guest lies 1.7 Å off the site, beside or over the vacancy, rather than in it. The state at 0.0 Å isn't the lowest that was found. A structure with the guest over 2.4 Å from the site lies 0.57 eV lower, in rev-vdW-DF2 on the structures' mesh, and such structures weren't sought for themselves.", "rev-vdW-DF2": -2.4, "RPBE": -2.46, "BEEF-vdW": -2.52, "r²SCAN+rVV10": -2.48}, {"member": "O", "note": "At 0.0 Å the guest lies 2.1 Å off the site, beside or over the vacancy, rather than in it. At 4.2 Å the guest lies 1.0 Å off the site, beside or over the vacancy, rather than in it.", "rev-vdW-DF2": -2.81, "RPBE": -2.89, "BEEF-vdW": -2.88, "r²SCAN+rVV10": -2.83}, {"member": "F", "note": "At 0.0 Å the guest lies 2.2 Å off the site, beside or over the vacancy, rather than in it.", "rev-vdW-DF2": -3.57, "RPBE": -3.66, "BEEF-vdW": -3.58, "r²SCAN+rVV10": -3.63}, {"member": "Mg", "rev-vdW-DF2": -1.73, "RPBE": -1.5, "BEEF-vdW": -1.54, "r²SCAN+rVV10": -1.76}, {"member": "Al", "rev-vdW-DF2": -1.16, "r²SCAN+rVV10": -1.18}, {"member": "Si", "rev-vdW-DF2": -1.31, "RPBE": -1.17, "BEEF-vdW": -1.15, "r²SCAN+rVV10": -1.36}, {"member": "P", "rev-vdW-DF2": -1.96, "RPBE": -1.89, "BEEF-vdW": -1.87, "r²SCAN+rVV10": -2.12}, {"member": "S", "rev-vdW-DF2": -2.51, "RPBE": -2.46, "BEEF-vdW": -2.47, "r²SCAN+rVV10": -2.71}, {"member": "Cl", "note": "At 0.0 Å the guest lies 2.2 Å off the site, beside or over the vacancy, rather than in it.", "rev-vdW-DF2": -4.5, "RPBE": -4.69, "BEEF-vdW": -4.62, "r²SCAN+rVV10": -4.84}, {"member": "Sc", "rev-vdW-DF2": -1.57, "RPBE": -1.45, "BEEF-vdW": -1.38, "r²SCAN+rVV10": -1.67}, {"member": "Ti", "RPBE": -0.4, "BEEF-vdW": -0.39}, {"member": "Mn"}, {"member": "Co", "note": "The state at 2.1 Å has a moment in r²SCAN+rVV10 that differs from rev-vdW-DF2's by over 0.8 μB, so that method's structure may differ too. The state at 4.2 Å has a moment in r²SCAN+rVV10 that differs from rev-vdW-DF2's by over 0.8 μB, so that method's structure may differ too. The state at 4.2 Å has almost no net moment in rev-vdW-DF2, and a second start, from scratch, found no lower state.", "rev-vdW-DF2": -0.2}, {"member": "Ni"}, {"member": "Cu", "rev-vdW-DF2": -0.82, "RPBE": -0.77, "BEEF-vdW": -0.82, "r²SCAN+rVV10": -0.79}, {"member": "Zn", "rev-vdW-DF2": -1.32, "RPBE": -1.23, "BEEF-vdW": -1.26, "r²SCAN+rVV10": -1.29}, {"member": "Ga", "rev-vdW-DF2": -1.54, "RPBE": -1.41, "BEEF-vdW": -1.43, "r²SCAN+rVV10": -1.53}, {"member": "Ge", "rev-vdW-DF2": -1.82, "RPBE": -1.68, "BEEF-vdW": -1.68, "r²SCAN+rVV10": -1.85}, {"member": "As", "rev-vdW-DF2": -2.27, "RPBE": -2.17, "BEEF-vdW": -2.14, "r²SCAN+rVV10": -2.41}, {"member": "Br", "note": "At 0.0 Å the guest lies 2.1 Å off the site, beside or over the vacancy, rather than in it.", "rev-vdW-DF2": -4.73, "RPBE": -4.89, "BEEF-vdW": -4.82, "r²SCAN+rVV10": -5.2}, {"member": "Zr", "rev-vdW-DF2": -1.37, "RPBE": -1.21, "BEEF-vdW": -1.15, "r²SCAN+rVV10": -1.45}, {"member": "Nb", "rev-vdW-DF2": -0.45, "r²SCAN+rVV10": -0.5}, {"member": "Mo", "rev-vdW-DF2": -0.08, "RPBE": -0.04, "BEEF-vdW": -0.01, "r²SCAN+rVV10": -0.11}, {"member": "Rh", "BEEF-vdW": -0.26}, {"member": "Pd", "rev-vdW-DF2": -0.72, "RPBE": -0.74}, {"member": "Ag", "rev-vdW-DF2": -1.56, "RPBE": -1.59, "BEEF-vdW": -1.63, "r²SCAN+rVV10": -1.6}, {"member": "In", "rev-vdW-DF2": -2.5, "RPBE": -2.36, "BEEF-vdW": -2.34, "r²SCAN+rVV10": -2.54}, {"member": "Sn", "rev-vdW-DF2": -2.59, "RPBE": -2.41, "BEEF-vdW": -2.38, "r²SCAN+rVV10": -2.65}, {"member": "Sb", "rev-vdW-DF2": -2.8, "RPBE": -2.61, "BEEF-vdW": -2.54, "r²SCAN+rVV10": -2.9}, {"member": "I", "note": "At 0.0 Å the guest lies 1.3 Å off the site, beside or over the vacancy, rather than in it.", "rev-vdW-DF2": -4.69, "RPBE": -4.59, "BEEF-vdW": -4.52, "r²SCAN+rVV10": -5.03}, {"member": "Hf", "rev-vdW-DF2": -1.08, "RPBE": -0.96, "BEEF-vdW": -0.88, "r²SCAN+rVV10": -1.1}, {"member": "Ta", "RPBE": -0.26, "BEEF-vdW": -0.2}, {"member": "W", "rev-vdW-DF2": 0.03, "RPBE": 0.09, "BEEF-vdW": 0.13, "r²SCAN+rVV10": 0.02}, {"member": "Ir", "rev-vdW-DF2": -0.1, "RPBE": -0.11, "BEEF-vdW": -0.1, "r²SCAN+rVV10": -0.11}, {"member": "Pt", "rev-vdW-DF2": -0.58, "RPBE": -0.6, "r²SCAN+rVV10": -0.6}]}]}